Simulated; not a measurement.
{"formula": "Y2ScGaO", "space_group": "P4/mmm", "property": "plasma frequency and Fermi velocity", "method": {"name": "r²SCAN", "program": "The DFT code and BoltzTraP2 26.3.1", "known_error": "In our tests on 28 metals, its plasma frequencies missed the measured ones by 13% in the median and were mostly too high, most of all in the magnets Fe and FeSn, at 1.7 and 2.6 times the measured."}, "notes": ["BoltzTraP2 interpolated the bands from 201 irreducible k-points. The sums over the Fermi surface are at 300 K, without spin–orbit coupling. The plasma frequency is Drude's, unscreened. All electrons are taken to have one mean free path λ, which isn't calculated. Correlations that make electrons heavier are left out."], "structure": {"cell": {"a": 4.719, "c": 4.326}, "sites": [["Y", "2e", 0, 0.5, 0.5], ["Sc", "1a", 0, 0, 0], ["Ga", "1c", 0.5, 0.5, 0], ["O", "1b", 0, 0, 0.5]], "relaxed_in": "r²SCAN", "starting_structure": "a calculated one from the Alexandria database"}, "values": {"plasma_frequency_eV": 3.73, "rms_fermi_velocity_1e5_m_per_s": 3.8, "resistivity_times_mean_free_path_1e-16_ohm_m2": 14.1, "lowest_plasma_frequency_eV": 3.67, "highest_plasma_frequency_eV": 3.75, "resistivity_times_mean_free_path_along_best_axis_1e-16_ohm_m2": 13.8, "resistivity_times_mean_free_path_along_worst_axis_1e-16_ohm_m2": 14.2}, "ground_state": {"method": "r²SCAN", "program": "dft", "energy_above_hull_meV_per_atom": 109, "magnetic_order": "none"}, "notes_on_the_results": {"notes": ["The plasma frequency is 3.75 eV in the ab plane and 3.67 along c, with a root mean square of 3.73. On their own k-mesh, these sums have 0.71 states per eV and atom at the Fermi level.", "The resistivity times λ is 14.2 × 10⁻¹⁶ Ω m² in the ab plane and 13.8 along c, with a harmonic mean of 14.1."]}, "run_times": {"this_property": ["r²SCAN single point with band energies, 3 runs (5 atoms, 432 k-points): from 14 s (bands at 84 k-points) to 24 s (bands at 320 k-points) on 4 vCPUs (Intel Xeon), summing to 58 s.", "BoltzTraP2, band interpolation and Boltzmann transport, 2 runs (5 atoms, 4 bands): 3 s (84 irreducible k-points) and 3 s (201 irreducible k-points) on 4 vCPUs (Intel Xeon).", "Together these used 4.3 vCPU-minutes."]}}